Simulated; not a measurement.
{"material": "amorphous C₅₇Si₂₈O₁₀H₅ at 2.458 g/cm³", "family": "covalent amorphous films", "design": {"base": "C", "second": "O", "second_percent": 10, "third": "Si", "third_percent": 28, "fourth": "H", "fourth_percent": 5, "packing": 90}, "nominal_atomic_percent": {"C": 57.0, "H": 5.0, "O": 10.0, "Si": 28.0}, "method": "Learned potentials (NEPs) cooled 6 melts of about 104 atoms (starting temperature 4000 K) at 35 to 560 K/ps, at the design's density. Of several coolings of each, the amorphous one of lowest energy was annealed by the learned potential PET-MAD. The amorphous ones were 5 from NEP89. r²SCAN+rVV10 then relaxed each glass's atoms at 0 K. Springs hindered gas molecules from forming while it was hot, and O from bonding to C or H. The density is an input. So fast a quench leaves far more dangling bonds than a real film has, and the composition may really crystallise or unmix. VASP then calculated the cells in r²SCAN+rVV10 at one k-point, without spin. A cell counts as relaxed if no force is over 0.15 eV/Å. A learned potential proposes how the ions follow a strain or a field, and directions in which it slides are pinned. That can leave one cell's modulus a fifth too high. The moduli are Voigt's averages, an upper bound. Neighbours are counted within 0.4 Å of the sum of their covalent radii but not across four-membered rings, and their means are over the atoms other than hydrogen. The mean bond length averages each kind of bond's median, and leaves out bonds to hydrogen. The formation energy is from the elements' crystals and molecules, whose runs had their own cutoff and k-meshes, with no correction. The electrons' responses are plain r²SCAN's. The spectrum is of independent electrons on a finer mesh, with the empty bands raised by HSE06's shift. The index is at 633 nm, from ε∞ in a finite field, with that spectrum's dispersion. A defect's absorption can pull a cell's index below √ε∞.", "check_against_measurements": {"summary": "Against measurements on deposited films, at their measured densities, this method's mean error, and its root-mean-square error in a change, were: Young's modulus 15% high and 31% (9 cases, and 4 with no value); index 31% high and 76% (10 cases, and 7 with no value); dielectric constant κ 4% low and 23% (13 cases, and 1 with no value). Over amorphous materials of all sorts, they were 1% high and 2% for 50 bond lengths, and 1% high and 13% for 53 coordination numbers. The index did no better than predicting no change. No formation energy or thermal conductivity was compared.", "properties": {"Young's modulus": {"bar": "missed, with an error in a change of 31%, against a bar of 22% and 143% for predicting no change", "least_change_taken_as_resolved": "37%"}, "dielectric constant κ": {"bar": "missed, with an error in a change of 23%, against a bar of 15% and 40% for predicting no change", "least_change_taken_as_resolved": "27%"}, "mean bond length": {"bar": "missed, with an error in a change of 2.7% among films, against a bar of 2% and 22% for predicting no change", "least_change_taken_as_resolved": "4%"}, "mean coordination number": {"bar": "missed, with an error in a change of 13% (15% among films), against a bar of 10% and 69% for predicting no change", "least_change_taken_as_resolved": "17%"}}, "failed": {"refractive index": "an error in a change of 76%, against a bar of 3.5% and 18% for predicting no change"}}, "caution": "Some of these results are doubtful; see the notes after them.", "density_g_per_cm3": {"mean": 2.458, "standard_error": 0.0, "cells": 5}, "youngs_modulus_gpa": {"mean": 184.749, "standard_error": 1.585, "cells": 5}, "mean_coordination": {"mean": 3.366, "standard_error": 0.017, "cells": 5}, "mean_bond_length_angstrom": {"mean": 1.734, "standard_error": 0.003, "cells": 5}, "formation_energy_ev_per_atom": {"mean": -0.036, "standard_error": 0.019, "cells": 5}, "pressure_gpa": {"mean": -0.391, "standard_error": 0.586, "cells": 5}, "reuss_lower_bound_on_youngs_modulus_gpa": 158.858, "neighbours": {"C": {"C": {"number": 2.305, "median_distance_angstrom": 1.449}, "H": {"number": 0.081, "median_distance_angstrom": 1.095}, "Si": {"number": 0.932, "median_distance_angstrom": 1.902}}, "H": {"C": {"number": 0.923, "median_distance_angstrom": 1.095}, "Si": {"number": 0.077, "median_distance_angstrom": 1.489}}, "O": {"Si": {"number": 2.038, "median_distance_angstrom": 1.648}}, "Si": {"C": {"number": 1.897, "median_distance_angstrom": 1.902}, "O": {"number": 0.731, "median_distance_angstrom": 1.648}, "Si": {"number": 1.297, "median_distance_angstrom": 2.372}}}, "notes_on_the_results": {"remarks": ["1 of the 6 melts ended with crystallites or stacked layers, and is left out.", "Cell 1 gave no response to a field. Its gap in r²SCAN is under 0.25 eV, which is too narrow for a finite field.", "Cell 2 gave no response to a field. Its gap in r²SCAN is under 0.25 eV, which is too narrow for a finite field.", "Cell 3 gave no response to a field. Its gap in r²SCAN is under 0.25 eV, which is too narrow for a finite field.", "Cell 4 gave no response to a field. Its ε∞ was very uneven or far too large, as a level in the gap can make it, and is left out.", "HSE06's highest filled and lowest empty levels at Γ, which may be a defect's, lie 0.23, 0.18, 0.47, 0.78 eV apart in the cells. It puts the six levels on each side of the gap 0.45 eV further apart, on average, than r²SCAN does."]}, "run_times": ["melt and quenches on learned NEPs in LAMMPS, and an anneal on PET-MAD-S 1.6, 6 runs (103 to 105 atoms): 4,299 to 12,293 s each on 4 vCPUs (AMD EPYC).", "r²SCAN+rVV10 relaxation in VASP, 5 runs (103 to 104 atoms): 298 to 1,053 s each on 16 vCPUs (AMD EPYC, Intel Xeon).", "r²SCAN response to a field in VASP, with no result, 3 runs: 39 to 64 s each on 16 vCPUs (AMD EPYC, Intel Xeon).", "r²SCAN+rVV10 elastic constants in VASP, 5 runs (103 to 104 atoms): 870 to 1,652 s each on 16 vCPUs (AMD EPYC, Intel Xeon).", "HSE06 levels in VASP, 4 runs (103 to 104 atoms): 62 to 260 s each on 16 vCPUs (AMD EPYC, Intel Xeon).", "r²SCAN optical spectrum in VASP, 4 runs (103 to 104 atoms): 366 to 611 s each on 16 vCPUs (AMD EPYC).", "r²SCAN response to a field in VASP (103 atoms): 1,009 s on 16 vCPUs (Intel Xeon).", "r²SCAN+rVV10 force constants in VASP (103 atoms): 841 s on 16 vCPUs (AMD EPYC)."]}